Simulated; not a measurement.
{"formula": "Sr2PdPt", "space_group": "Fm-3m", "property": "plasma frequency and Fermi velocity", "method": {"name": "r²SCAN", "program": "The DFT code and BoltzTraP2 26.3.1", "known_error": "In our tests on 28 metals, its plasma frequencies missed the measured ones by 13% in the median and were mostly too high, most of all in the magnets Fe and FeSn, at 1.7 and 2.6 times the measured."}, "notes": ["BoltzTraP2 interpolated the bands from 1140 irreducible k-points. The sums over the Fermi surface are at 300 K, without spin–orbit coupling. The plasma frequency is Drude's, unscreened. All electrons are taken to have one mean free path λ, which isn't calculated. Correlations that make electrons heavier are left out."], "structure": {"cell": {"a": 7.348}, "sites": [["Sr", "8c", 0.25, 0.25, 0.25], ["Pd", "4a", 0, 0, 0], ["Pt", "4b", 0.5, 0.5, 0.5]], "relaxed_in": "r²SCAN", "starting_structure": "a calculated one from the Alexandria database"}, "values": {"plasma_frequency_eV": 2.0, "rms_fermi_velocity_1e5_m_per_s": 5.98, "resistivity_times_mean_free_path_1e-16_ohm_m2": 79.3}, "ground_state": {"method": "r²SCAN", "program": "dft", "energy_above_hull_meV_per_atom": 72, "magnetic_order": "none"}, "notes_on_the_results": {"notes": ["On their own k-mesh, these sums have 0.11 states per eV and atom at the Fermi level.", "The remaining notes are on the crystal's structure and ground state.", "Another structure of this formula, one from Alexandria in space group P2_1/m, lies 65 meV per atom below the crystal."]}, "run_times": {"this_property": ["r²SCAN single point with band energies, 8 runs (4 atoms, 432 k-points): from 6 s (bands at 35 k-points) to 29 s (bands at 320 k-points) on 4 vCPUs (Intel Xeon), summing to 2.5 min.", "r²SCAN single point with band energies (4 atoms, 432 k-points, bands at 1,140 k-points): 10 s on 16 vCPUs (Intel Xeon).", "BoltzTraP2, band interpolation and Boltzmann transport, 5 runs (4 atoms, 3 bands): from 6 s (84 irreducible k-points) to 26 s (1,140 irreducible k-points) on 4 vCPUs (AMD EPYC), summing to 61 s.", "Together these used 17 vCPU-minutes."]}}